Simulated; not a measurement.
{"formula": "Y2MgNi", "space_group": "P4/mmm", "property": "electric field gradients and quadrupole couplings", "method": {"name": "r²SCAN", "program": "our DFT code", "known_error": "In our tests on 74 crystals, 83 quadrupole couplings of various elements lay typically 10% from the measured ones, and within 25% four times in five, though small ones can be far off."}, "notes": ["The gradients are for atoms at rest. Vzz is the tensor's principal value of largest size. A coupling is the size of eQVzz/h, for the isotope's tabulated quadrupole moment Q (Stone, IAEA, INDC(NDS)-0833, 2021).", "The gradient at Ni is less sure than the known error says. In our repeats of gradients over 0.3 × 10²¹ V/m² that passed our other checks, our DFT code's and VASP's sizes differed by over a quarter at 17 of 48 sites of Ni and 12 of 44 of Ir, against 4% of all others."], "caution": "Some of these results are doubtful; see the notes after them.", "values": {"sites": {"Y": {"Vzz_1e21_V_per_m2": 1.72, "asymmetry": 0.0}, "Mg": {"Vzz_1e21_V_per_m2": -0.18, "asymmetry": 0.0, "Vzz_axis": "along c", "isotope": "25Mg", "quadrupole_coupling_size_MHz": 0.885, "highest_NQR_line_MHz": 0.266}, "Ni": {"Vzz_1e21_V_per_m2": 0.5, "asymmetry": 0.0, "isotope": "61Ni", "quadrupole_coupling_size_MHz": 1.95, "highest_NQR_line_MHz": 0.973}}}, "structure": {"cell": {"a": 3.45, "c": 7.887}, "sites": [["Y", "2g", 0, 0, 0.2967], ["Mg", "1c", 0.5, 0.5, 0], ["Ni", "1d", 0.5, 0.5, 0.5]], "relaxed_in": "r²SCAN", "starting_structure": "a calculated one from the Alexandria database"}, "ground_state": {"method": "r²SCAN", "program": "our DFT code", "energy_above_hull_meV_per_atom": 34, "magnetic_order": "none"}, "notes_on_the_results": {"notes": ["At Y and Ni, a coarser mesh of k-points may change the gradient by up to a quarter, or by 0.04 × 10²¹ V/m² where it is small."]}, "run_times": {"this_property": ["Our DFT code, r²SCAN single point with electric field gradients (4 atoms, 10,240 k-points): 26 s on 16 vCPUs (AMD EPYC).", "Our DFT code, r²SCAN single point with electric field gradients (4 atoms, 4,046 k-points): 31 s on 4 vCPUs (AMD EPYC).", "Together these used 9.0 vCPU-minutes."]}}